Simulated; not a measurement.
{"formula": "TlMoH2Br8", "space_group": "P-1", "property": "Bader charges", "method": {"name": "r²SCAN+U+rVV10 (U = 2.7 eV on Mo), with Bader's analysis of the density", "program": "our DFT code", "known_error": "In our tests on over 100 crystals, our DFT code's and VASP's mean charges of an element differed by 0.01 e in the median, and by about 0.3 e at most, in perchlorates, where our DFT code's match a calculation with all the electrons."}, "notes": ["Sites are numbered by element in the order of the structure's list, and are given only where an element's atoms differ by 0.05 e or more.", "A Bader charge is not an oxidation state: in a salt it's usually smaller, and in an alloy it also counts how the atoms share the space.", "Our own script averages the atoms' charges, and gives any maximum of the density on a bond between two like atoms of a non-metal or metalloid to those atoms.", "The values leave out spin–orbit coupling.", "The remaining notes are on the crystal's structure and ground state.", "r²SCAN+U+rVV10 can choose the wrong magnetic order, or give one to a crystal that really has none."], "caution": "The crystal's structure or ground state is in some doubt; see the notes after the results.", "structure": {"cell": {"a": 6.711, "b": 7.32, "c": 7.425, "alpha": 67.75, "beta": 88.38, "gamma": 87.37}, "sites": [["Tl", "1a", 0, 0, 0], ["Mo", "1g", 0, 0.5, 0.5], ["H", "2i", 0.2936, 0.317, 0.127], ["Br", "2i", 0.1658, 0.1543, 0.6052], ["Br", "2i", 0.1796, 0.5969, 0.1633], ["Br", "2i", 0.2885, 0.6152, 0.6277], ["Br", "2i", 0.3803, 0.1235, 0.1501]], "relaxed_in": "r²SCAN+U+rVV10 (U = 2.7 eV on Mo)", "starting_structure": "a calculated one from the Alexandria database"}, "values": {"mean_charges_e": {"Tl": 0.87, "Mo": 1.71, "H": 0.21, "Br": -0.37}, "charges_of_unlike_sites_e": {"Br1": -0.41, "Br2": -0.47, "Br3": -0.45, "Br4": -0.17}, "mean_basin_volumes_Å3": {"Tl": 25.7, "Mo": 13.8, "H": 5.0, "Br": 35.9}}, "ground_state": {"method": "r²SCAN+U+rVV10", "program": "our DFT code", "energy_above_hull_meV_per_atom": 92, "magnetic_order": "ferromagnetic", "kind_of_order_is_decided_in_this_method": false}, "notes_on_the_results": {"notes": ["The remaining notes are on the crystal's structure and ground state.", "The magnetic order is undecided, since the lowest states are too close to rank with confidence.", "The gap depends on the order: in r²SCAN+U+rVV10 and on the same k-points, another state, with opposed spins and no net moment, has a gap that is 0.06 eV wider.", "The gap in r²SCAN+U+rVV10 may be too narrow, but a U on Mo or W can also open a gap in a crystal that is really a metal."]}, "run_times": {"this_property": ["Our DFT code, r²SCAN+U+rVV10 single point with Bader charges (12 atoms, 144 k-points, spin-polarised): 47 s on 16 vCPUs (Intel Xeon)."]}}